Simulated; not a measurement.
{"formula": "ZnTc2O8", "space_group": "P-3m1", "property": "relaxed structure and formation energy", "method": {"name": "r²SCAN+rVV10", "program": "dft", "known_error": "On layered crystals in our tests, it missed measured formation enthalpies by 0.08 eV per atom and volumes by 1.9% on average. Its competing phases and elements may have used any of our builds. Put on one zero, their energies agreed within 0.13 meV per atom in nine of ten, but about one magnetic run in fifty ended in another state."}, "notes": ["A learned potential took the relaxation's first steps, and DFT finished it. No distortion of lower symmetry was looked for, except any that an order of spins or orbitals brings, so the crystal may be unstable against one.", "The hull is built from a list of measured and predicted phases of these elements, in the same method. Most of those were relaxed by a learned potential and then loosely by DFT, which in a few left the potential's cell as it was.", "In our tests the cohesive energies of 22 transition metals missed by 0.4 eV per atom on average, and a compound carries its elements' errors in proportion.", "The density takes Tc's mass number as 98.", "A label such as O1 counts that element's sites, in the structure's order.", "The formation energy is relative to hcp Zn, hcp Tc and O₂ molecules.", "Our list of phases has no other structure of this formula, so none was compared.", "Technetium has no stable isotope, so this crystal is radioactive.", "The gap in r²SCAN+rVV10 is typically 20 to 30% too narrow, by our tests."], "values": {"formation_energy_eV_per_atom": -1.525, "energy_above_hull_meV_per_atom": 0, "cohesive_energy_eV_per_atom": 4.96, "band_gap_eV": 3.56, "gap_is_direct": false, "least_direct_gap_eV": 3.65, "density_g_per_cm3": 3.88, "volume_Å3_per_atom": 15.15, "magnetic_order": "none", "dimensions_of_bonding": 2, "is_polar": false, "nearest_neighbours_Å": {"Tc–O": 1.69, "Zn–O": 2.04}, "neighbours": {"Zn": "6 O at 2.04 Å [ZnO₆ octahedron]", "Tc": "4 O (1 at 1.69 and 3 at 1.72 Å) [TcO₄ tetrahedron]", "O1": "1 Tc at 1.69 Å", "O2": "1 Tc at 1.72 Å and 1 Zn at 2.04 Å (Tc–O–Zn 164°)"}, "shortest_distances_of_other_pairs_Å": {"Zn–Tc": 3.72}, "lowest_mixture_of_other_formulas": [{"formula": "Tc2O7", "space_group": "Pbca", "share_of_atoms": 0.818, "formation_energy_eV_per_atom": -1.387, "structure_is_from": "the Materials Project"}, {"formula": "ZnO", "space_group": "P6_3mc", "share_of_atoms": 0.182, "formation_energy_eV_per_atom": -1.665, "structure_is_from": "the Materials Project"}], "energy_above_that_mixture_meV_per_atom": -87}, "structure": {"cell": {"a": 5.686, "c": 5.953}, "sites": [["Zn", "1a", 0, 0, 0], ["Tc", "2d", "1/3", "2/3", 0.2924], ["O", "2d", "1/3", "2/3", 0.5764], ["O", "6i", 0.1686, 0.8314, 0.198]], "relaxed_in": "r²SCAN+rVV10", "before_relaxation": {"source": "a guess, made by putting other elements into another crystal's structure, and relaxing or resizing it with learned potentials", "space_group": "P-3m1", "cell": {"a": 5.681, "c": 6.393}, "sites": [["Zn", "1a", 0, 0, 0], ["Tc", "2d", "1/3", "2/3", 0.2751], ["O", "2d", "1/3", "2/3", 0.5393], ["O", "6i", 0.1687, 0.8313, 0.1854]]}}, "notes_on_the_results": {"notes": ["Through its 6 O, Zn shares corners with 6 Tc. Through its 4 O, Tc shares corners with 3 Zn.", "The strongest bonds, judged by their lengths, form layers, and the shortest contact between those is O–O at 3.14 Å.", "No moments survive from a start with parallel spins.", "The band gap is indirect, from Γ to a point near k = (0.33, 0, 0.43). The least direct gap lies at L. Here k is in the reciprocal axes of the conventional cell."]}, "run_times": {"relaxation_and_ground_state": ["The learned potential PET-MAD, first guess at the structure, which DFT may not use (11 atoms): 15 s on 4 vCPUs (Intel Xeon).", "r²SCAN+rVV10 single point (11 atoms, 4×4×4 k-mesh, spin-polarised): 9 s on 4 vCPUs (AMD EPYC).", "r²SCAN+rVV10 relaxation (11 atoms, 4×4×4 k-mesh, 8 steps): 14 s on 4 vCPUs (AMD EPYC).", "r²SCAN+rVV10 relaxation (11 atoms, 336 k-points, 2 steps): 6 s on 16 vCPUs (AMD EPYC).", "r²SCAN+rVV10 single point with band energies (11 atoms, 4×4×4 k-mesh, bands at 79 k-points): 6 s on 16 vCPUs (AMD EPYC).", "r²SCAN+rVV10 single point with band energies, 2 runs (11 atoms, 4×4×4 k-mesh): 6 s (bands at 15 k-points) and 9 s (bands at 41 k-points) on 4 vCPUs (AMD EPYC).", "Together these used 6.7 vCPU-minutes."]}}